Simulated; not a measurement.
{"formula": "YCr2O6", "space_group": "P-31m", "property": "orbital make-up of the electronic states", "method": {"name": "r²SCAN+U (U = 1 eV on Cr), with Löwdin's projections of the states", "program": "our DFT code", "known_error": "In our tests on eleven compounds of Cr to Ni, VASP's U, which acts on other orbitals than our DFT code's, gave the d states 1 to 9 points more of the valence edge, in one made the lowest empty state another band's, and moved the d states' centre up by up to 0.4 eV and the anion's p down by up to 0.6 in the five where those were compared, while another choice of orbitals often changes a share by 10 to 60% of itself."}, "notes": ["Our DFT code projects the states on free atoms' orbitals, made orthogonal by Löwdin's method, and our own script averages over energy, so counts and shares are approximate.", "A shell's centre is the mean energy of the middle 80% of its filled states, over all its element's atoms, and its marks are the means around their 10% and 90% points. Its count includes its share of the bonds, so a formally empty shell has one too.", "What a shell has below the lowest energy that is counted, as in the 2s bands of N, O and F, is left out, so its count can be short.", "Energies are from the Fermi level, and states are counted down to −12 eV. A shell may have gaps between its marks, so its centre is a mean and needn't be a level. Weight in a distant band can pull a mark far out, and the centre too.", "The U lowers the filled states of the shell that it acts on and raises the empty ones, so these figures depend on its size.", "Densities of states are of both spins, and are converged to about 5%, except beside narrow peaks and in dips. Those at the Fermi level are averaged over about 0.1 eV, so beside a steep edge they take in its tail.", "The rest of the states lies in shells that aren't named, such as most elements' outer s, or in no orbital, as between the atoms. Most metals' empty p shells aren't projected on, so their neighbours' counts and shares take in part of that weight.", "The d shell of Y is wide enough to take in part of the neighbours' states, so its weight in the filled states and at the Fermi level can be too high.", "The remaining notes are on the crystal's structure and ground state.", "r²SCAN+U can choose the wrong magnetic order, or give one to a crystal that really has none."], "caution": "The crystal's structure or ground state is in some doubt; see the notes after the results.", "structure": {"cell": {"a": 4.946, "c": 4.793}, "sites": [["Y", "1a", 0, 0, 0], ["Cr", "2d", "1/3", "2/3", 0.5], ["O", "6k", 0.3721, 0, 0.2838]], "relaxed_in": "r²SCAN+U (U = 1 eV on Cr)", "starting_structure": "a calculated one from the Open Quantum Materials Database"}, "values": {"filled_shells": {"Y 4d": {"electrons_per_atom": 1.0, "centre_eV": -3.85, "lower_mark_eV": -5.5, "upper_mark_eV": -1.3}, "Cr 3d": {"electrons_per_atom": 3.9, "centre_eV": -3.59, "lower_mark_eV": -5.6, "upper_mark_eV": -0.4}, "O 2p": {"electrons_per_atom": 4.8, "centre_eV": -3.36, "lower_mark_eV": -5.4, "upper_mark_eV": -1.5}}, "states_at_the_fermi_level_per_eV_per_atom": 0.28, "mean_states_per_eV_per_atom_in_ranges_from_the_fermi_level": {"−1.5 to 0 eV": 0.34, "−0.3 to 0 eV": 0.52, "0 to 0.3 eV": 0.27, "0 to 1.5 eV": 0.22}, "shares_at_the_fermi_level_percent": {"Cr 3d": 48, "O 2p": 46, "Y 4d": 2, "the rest": 3}, "states_at_the_fermi_level_per_eV_per_atom_of_its_element": {"Y 4d": 0.055, "Cr 3d": 0.61, "O 2p": 0.2}}, "ground_state": {"method": "r²SCAN+U", "program": "our DFT code", "energy_above_hull_meV_per_atom": 102, "magnetic_order": "ferromagnetic"}, "notes_on_the_results": {"notes": ["Within 1.5 eV of the Fermi level the density of states, per eV and atom and averaged over about 0.1 eV, is highest (0.76) at the lower end of that range. Within 1.5 eV of the Fermi level it is lowest (0.000) at the upper end of that range.", "The remaining notes are on the crystal's structure and ground state.", "The Cr ions lie on a symmetry axis and, by a rough count from the net moment, may have their d level partly filled, and no run started from a Jahn–Teller distortion that alternates from ion to ion. So r²SCAN+U could have missed a gap that needs such a distortion, or an order of the orbitals or charges.", "The electrons with a U may settle in several states, and this is the lowest that a search found in this cell.", "The crystal comes out as a metal with its U, which suits insulators: a U favours moments, and an order of charges or orbitals that would open a gap can be missed."]}, "run_times": {"this_property": ["Our DFT code, r²SCAN+U single point with density of states (9 atoms, 8×8×8 k-mesh, 3,150-point k-mesh for the density of states, spin-polarised): 21 s on 16 vCPUs (AMD EPYC)."]}}